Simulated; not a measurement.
{"formula": "Ca2MgAs2", "space_group": "Cmc2_1", "property": "point defect", "of": {"defect": "interstitial H"}, "method": {"name": "HSE06 supercell at one k-point, with the atoms held where r²SCAN+rVV10 left them after a search in PBEsol, and corrected for its size", "program": "VASP 6.6.1, with our DFT code for the band gap and the permittivities, and pydefect 0.10.1 for the correction", "known_error": "Hydrogen's levels were 0.09 eV from measured ones on average in eight semiconductors."}, "notes": ["Charges from +1 to −1 were calculated, in a supercell of 50 atoms whose images lie 11.0 Å apart. There, at one mean-value k-point, away from Γ, VASP relaxed twelve defect structures with PBEsol, and then, with r²SCAN+rVV10, the best at each charge that the defect held. A relaxation stops, often at its first step in the second functional, once it is predicted to gain under 4 meV more in the first or 8 meV in the second, and that gain is counted. One that runs out of steps may have up to 50 meV left. The size correction (after Kumagai and Oba) uses a static permittivity of 14.3 to 15.1 by axis.", "Only its likeliest places were calculated, so a lower one may have been missed. Only the nearest neighbours are listed, so longer bonds may be left out.", "The remaining notes are on the crystal's structure and ground state.", "The gap in r²SCAN+rVV10 is typically 20 to 30% too narrow, by our tests."], "structure": {"cell": {"a": 4.284, "b": 16.198, "c": 7.205}, "sites": [["Ca", "4a", 0, 0.0345, 0], ["Ca", "4a", 0, 0.2013, 0.3364], ["Mg", "4a", 0, 0.4022, 0.157], ["As", "4a", 0, 0.1767, 0.7513], ["As", "4a", 0, 0.4383, 0.7918]], "relaxed_in": "r²SCAN+rVV10", "starting_structure": "a calculated one, made by putting other elements into a structure from the Materials Project or the Crystallography Open Database and relaxing it with the learned potential PET-OMat"}, "values": {"host_band_gap_eV": 1.9, "stable_charges": [1, -1], "transition_levels": [{"charges": "+1/-1", "above_valence_band_eV": 0.93, "below_conduction_band_eV": 0.97}]}, "ground_state": {"method": "r²SCAN+rVV10", "program": "our DFT code", "energy_above_hull_meV_per_atom": 0, "magnetic_order": "none"}, "notes_on_the_results": {"notes": ["VASP then ran HSE06 on four of the defect's structures and on the perfect cell, with the atoms held. Those are the states that were stable in r²SCAN or might become so, and the hybrid hasn't tested any other charge. The valence-band top is the perfect cell's highest level, moved by r²SCAN's step from its k-point to the true top, and the gap of 1.9 eV is HSE06's by our DFT code.", "As the Fermi level rises through the gap, the defect's charge goes from +1 to −1. (+1/−1) lies 0.93 eV above the valence-band top and 0.97 eV below the conduction-band bottom. It takes more than one electron at once (negative U), and there the charge 0 lies 0.60 eV higher.", "Counting from the valence-band top, the study from r²SCAN+rVV10's energies, in the same gap, has (+1/−1) at 0.84 eV.", "At a charge of +1, it has 1 As at 1.56 Å. At a charge of −1, it has 1 Mg at 2.04 Å and 3 Ca at 2.25 to 2.39 Å."]}, "run_times": {"this_property": ["Our DFT code, r²SCAN single point, 2 runs (10 atoms): 10 s (48 k-points) and 23 s (162 k-points) on 4 vCPUs (AMD EPYC).", "Our DFT code, r²SCAN single point with band energies, 4 runs (10 atoms, 48 k-points): from 9 s (bands at 7 k-points) to 32 s (bands at 67 k-points) on 4 vCPUs (AMD EPYC), summing to 66 s.", "Our DFT code, HSE06 single point with band energies (10 atoms, 48 k-points, bands at 2 k-points): 75 s on 16 vCPUs (AMD EPYC).", "Our DFT code, r²SCAN single point with band energies (10 atoms, 80 k-points, bands at 4 k-points): 14 s on 4 vCPUs (AMD EPYC).", "Our DFT code, r²SCAN DFPT Γ-point phonons, permittivity and Born charges with their ground state (10 atoms, 60 k-points, further k-points of its own for the field's response): 41 s on 16 vCPUs (AMD EPYC).", "pydefect, finite-size charge corrections, 20 runs: 2 to 3 s each on 4 vCPUs, summing to 47 s.", "Its runs, timed or not, include those on the perfect crystal, and the semilocal search for the defect's structures."]}}